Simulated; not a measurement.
{"formula": "Nb4Ni2N", "space_group": "Fd-3m", "property": "Bader charges", "method": {"name": "r²SCAN, with Bader's analysis of the density", "program": "our DFT code", "known_error": "In our tests on over 100 crystals, our DFT code's and VASP's mean charges of an element differed by 0.01 e in the median, and by about 0.3 e at most, in perchlorates, where our DFT code's match a calculation with all the electrons."}, "notes": ["Sites are numbered by element in the order of the structure's list, and are given only where an element's atoms differ by 0.05 e or more.", "A Bader charge is not an oxidation state: in a salt it's usually smaller, and in an alloy it also counts how the atoms share the space.", "Our own script averages the atoms' charges, and gives any maximum of the density on a bond between two like atoms of a non-metal or metalloid to those atoms.", "Electrons between the atoms, as in an electride, count as an atom's unless the density has a maximum there."], "values": {"mean_charges_e": {"Nb": 0.91, "Ni": -0.93, "N": -1.81}, "charges_of_unlike_sites_e": {"Nb1": 0.78, "Nb2": 0.96}, "mean_basin_volumes_Å3": {"Nb": 14.7, "Ni": 14.2, "N": 9.9}}, "structure": {"origin_choice": 2, "cell": {"a": 11.586}, "sites": [["Nb", "16c", 0, 0, 0], ["Nb", "48f", 0.4423, 0.125, 0.125], ["Ni", "32e", 0.2042, 0.2042, 0.2042], ["N", "16d", 0.5, 0.5, 0.5]], "relaxed_in": "r²SCAN", "starting_structure": "a calculated one from the Materials Cloud three-dimensional crystals database, as copied in the data set Massive Atomic Diversity"}, "ground_state": {"method": "r²SCAN", "program": "our DFT code", "energy_above_hull_meV_per_atom": 0, "magnetic_order": "none"}, "run_times": {"this_property": ["Our DFT code, r²SCAN single point with Bader charges (28 atoms, 6×6×6 k-mesh): 79 s on 4 vCPUs (AMD EPYC)."]}}